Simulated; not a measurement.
{"formula": "MnGeP2", "space_group": "I-42d", "property": "the gap and the moments in a hybrid functional", "method": {"name": "a hybrid functional, starting from the crystal as relaxed in r²SCAN", "program": "dft", "settings": {"hybrid": "r2SCANh"}, "run_in": "r²SCANh", "as_run": ["The DFT code calculated the crystal as relaxed in r²SCAN, with no atom moved and in its magnetic order, in r²SCANh, which has 10% exact exchange at every range, with the rest of exchange and correlation from r²SCAN."], "in_general": "Bands and any moments are made self-consistent in the hybrid from the ground state's magnetic order, with atoms held and without spin–orbit coupling. The less a crystal screens, the more exact exchange it needs. In our tests against 125 nonmagnetic solids' measured gaps, HSE06 was mostly nearer where PBE0 gave under 5 eV, which averaged 0.5 too wide. PBE0 was nearer above. Beyond 6.5 eV both fell short. The DFT code gives the levels and the moments, and our own scripts find the band edges among them."}, "notes": ["The DFT code calculated the crystal as relaxed in r²SCAN, with no atom moved and in its magnetic order, in r²SCANh, which has 10% exact exchange at every range, with the rest of exchange and correlation from r²SCAN."], "structure": {"cell": {"a": 5.578, "c": 10.585}, "sites": [["Mn", "4a", 0, 0, 0], ["Ge", "4b", 0, 0, 0.5], ["P", "8d", 0.2631, 0.25, 0.125]], "relaxed_in": "r²SCAN", "starting_structure": "a calculated one from the Alexandria database"}, "values": {"band_gap_by_r²SCANh_in_eV": 1.77}, "notes_on_the_results": {"notes": ["Band gap (r²SCANh): 1.77 eV, indirect, from Γ to the zone-boundary point k = (0, 0, 1). The least direct gap is 2.21 eV, at a point near k = (0.16, 0.02, 1). r²SCAN's own gap is 1.11 eV, and its least direct gap is 1.41 eV. Here k is in the reciprocal axes of the conventional cell.", "Moments in r²SCANh: Mn 4.06 (3.91 before) μB, with a net moment of 0.00 μB per formula unit."]}, "run_times": {"this_calculation": ["r²SCANh single point with band energies (8 atoms, 75 k-points, bands at 6 k-points, spin-polarised): 1.8 min on 16 vCPUs (Intel Xeon)."]}}